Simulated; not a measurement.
{"formula": "Ba3Y2O6", "space_group": "I4/mmm", "property": "relaxed structure and formation energy", "method": {"name": "r²SCAN", "program": "dft", "known_error": "On oxides and halides in our tests, it missed measured formation enthalpies by 0.07 eV per atom and volumes by 1% on average. Its competing phases and elements may have used any of our builds. Put on one zero, their energies agreed within 0.13 meV per atom in nine of ten, but about one magnetic run in fifty ended in another state."}, "notes": ["A learned potential took the relaxation's first steps, and DFT finished it. No distortion of lower symmetry was looked for, except any that an order of spins or orbitals brings, so the crystal may be unstable against one.", "The hull is built from a list of measured and predicted phases of these elements, in the same method. Most of those were relaxed by a learned potential and then loosely by DFT, which in a few left the potential's cell as it was.", "In our tests the cohesive energies of 22 transition metals missed by 0.4 eV per atom on average, and a compound carries its elements' errors in proportion.", "A label such as Ba1 counts that element's sites, in the structure's order.", "The formation energy is relative to bcc Ba, hcp Y (ferromagnetic in r²SCAN, unlike the real metal; the moments lower that metal by about 40 meV per Y atom) and O₂ molecules.", "The relaxed crystal is itself among the listed phases, one from the Materials Project.", "The gap in r²SCAN is typically 20 to 30% too narrow, by our tests."], "values": {"formation_energy_eV_per_atom": -3.237, "energy_above_hull_meV_per_atom": 48, "cohesive_energy_eV_per_atom": 6.09, "band_gap_eV": 3.0, "gap_is_direct": true, "least_direct_gap_eV": 3.0, "density_g_per_cm3": 5.54, "volume_Å3_per_atom": 18.68, "magnetic_order": "none", "dimensions_of_bonding": 3, "is_polar": false, "nearest_neighbours_Å": {"Y–O": 2.12, "Ba–O": 2.52}, "neighbours": {"Ba1": "8 O at 2.82 Å [BaO₈ cube]", "Ba2": "9 O (1 at 2.52, 4 at 3.07 and 4 at 3.11 Å)", "Y": "5 O (1 at 2.12 and 4 at 2.22 Å) [YO₅ square pyramid]", "O1": "1 Y at 2.12 Å and 5 Ba (1 at 2.52 and 4 at 3.11 Å)", "O2": "2 Y at 2.22 Å (159° apart) and 4 Ba (2 at 2.82 and 2 at 3.07 Å)"}, "shortest_distances_of_other_pairs_Å": {"Ba–Y": 3.55, "Ba–Ba": 3.92}, "lowest_mixture_of_other_formulas": [{"formula": "BaY2O4", "space_group": "Pnma", "share_of_atoms": 0.636, "formation_energy_eV_per_atom": -3.585, "structure_is_from": "the Materials Project"}, {"formula": "BaO", "space_group": "Fm-3m", "share_of_atoms": 0.364, "formation_energy_eV_per_atom": -2.759, "structure_is_from": "the Materials Project"}], "energy_above_that_mixture_meV_per_atom": 48}, "structure": {"cell": {"a": 4.374, "c": 21.475}, "sites": [["Ba", "2a", 0, 0, 0], ["Ba", "4e", 0, 0, 0.1828], ["Y", "4e", 0, 0, 0.3987], ["O", "4e", 0, 0, 0.3001], ["O", "8g", 0, 0.5, 0.0826]], "relaxed_in": "r²SCAN", "before_relaxation": {"source": "a calculated one from the Materials Project", "space_group": "I4/mmm", "cell": {"a": 4.415, "c": 21.818}, "sites": [["Ba", "2a", 0, 0, 0], ["Ba", "4e", 0, 0, 0.1831], ["Y", "4e", 0, 0, 0.3983], ["O", "4e", 0, 0, 0.3006], ["O", "8g", 0, 0.5, 0.0828]]}}, "notes_on_the_results": {"notes": ["Through its 8 O, Ba1 shares faces with 2 Ba, edges with 4 Ba and 8 Y, and corners with 8 Ba. Through its 9 O, Ba2 shares faces with 5 Ba and 4 Y, edges with 4 Ba, and corners with 8 Ba and 1 Y. Through its 5 O, Y shares faces with 4 Ba, edges with 4 Ba, and corners with 1 Ba and 4 Y (Y–O–Y 159°).", "Learned potentials relaxed some other structures of this formula and put them higher, and DFT didn't calculate them, so one may still be lower. The nearest is in space group Pbam, and is estimated to lie about 45 meV per atom higher.", "No moments survive from a start with parallel spins.", "The band gap is direct, at the zone-boundary point k = (0.5, 0.5, 0). Here k is in the reciprocal axes of the conventional cell."]}, "run_times": {"relaxation_and_ground_state": ["r²SCAN single point, 2 runs (11 atoms): 7 s (64 k-points, spin-polarised) and 9 s (243 k-points) on 4 vCPUs (Intel Xeon).", "r²SCAN relaxation (11 atoms, 64 k-points, 6 steps): 6 s on 4 vCPUs (Intel Xeon 6975P-C).", "r²SCAN single point with band energies (11 atoms, 64 k-points, bands at 47 k-points): 7 s on 16 vCPUs (Intel Xeon).", "r²SCAN single point with band energies (11 atoms, 64 k-points, bands at 9 k-points): 7 s on 4 vCPUs (Intel Xeon 6975P-C).", "Together these used 3.8 vCPU-minutes."]}}